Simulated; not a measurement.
{"formula": "ZnInGaO4", "crystal": "ordered InGaZnO4", "space_group": "R3m", "property": "how much a point defect lowers the lattice thermal conductivity", "of": {"defect": "Pt on Ga's site", "site": "3a (0, 0, 0.4313)", "charge": 0, "unpaired_electrons": 1, "guest's_distance_from_that_site_in_r²SCAN_Å": 0.25, "masses_amu": {"Pt": 195.1, "Ga": 69.7}, "1e20_per_cm3_as_percent_of_the_atoms": 0.12}, "series": ["Defects on Ga's site in ordered InGaZnO4, at a charge of 0, as scatterers of heat", "Pt on Ga's site in ordered InGaZnO4, at each charge, as a scatterer of heat", "Pt on Ga's site in different crystals, at a charge of 0, as a scatterer of heat"], "method": {"programs": "VASP 6.6.1 for the forces, phono3py 4.13 for three-phonon scattering and the Boltzmann equation, FourPhonon 1.3 for four-phonon scattering, and our own scripts for the sum over the three lowest branches, isotope scattering (by Tamura's formula), relaxations, force constants and T-matrix", "steps": ["The defect's spin and starting structure were taken from a separate search of ours in VASP, among several structures. By that search's energies in r²SCAN, set against HSE06's band edges, this is its stable charge for Fermi levels from 1.13 to 2.14 eV above the valence-band top, in a gap of 3.03 eV.", "It was relaxed in r²SCAN in supercells of 63 and 175 sites, and from r²SCAN's structure in HSE06 and in PBEsol in 63, each at that method's own lattice constants, with its spin held. Its distances and stretching constants are given for the large supercell in r²SCAN, and for the small one in the other two. ", "In each of those, force constants were calculated for the guest and its first neighbours, and for any far-moved or spin-bearing atoms and their neighbours, by moves of ±0.02 Å, with symmetry used for equivalent atoms. In r²SCAN's small supercell that was done for the nearest 15 atoms, out to about the second neighbours, and every method takes the outer ones' part from there. HSE06 and PBEsol take the change from the small supercell to the large one from r²SCAN. Further out, to about 9 Å, the change in the force constants comes from the defect's strain and the pure crystal's third-order constants.", "Each phonon's rate of scattering is the T-matrix's, which holds to all orders for one defect in an endless crystal (after Mingo and others, 2010). It's averaged over the defect's orientations, multiplied by the concentration, and added to the phonon's other rates. A rate that is given for a frequency is a weighted mean over the phonons within about 12% of it, each scaled to it as the fourth power (or within about 20% and as the square, for the pure crystal's). So near a sharp resonance it can be far from the rate at that very frequency. Mass and bonds interfere, so their separate parts don't add up to the whole. A resonance here is a frequency at which one scattering channel's phase shift rises through an odd multiple of π/2, where that channel scatters as strongly as it can. It may be sharp or very broad, and is counted only if the shift goes on by at least 0.1π before it falls back. The shifts are found with the crystal's spectrum smoothed over about 0.2% of its highest frequency, so a resonance that needs a sharper feature of that spectrum, such as a flat band's edge, isn't counted. In 200 tests on coarser grids of frequencies and wavevectors, 96% gave the same result within 3%. In the others the lowest resonance moved by up to 60%, or was found on only one grid.", "The pure crystal was relaxed in each method, at 0 K and with no thermal expansion. HSE06's was relaxed in r²SCAN with the hybrid's change in the forces and stress added, as found in a supercell of 63 atoms.", "Its harmonic force constants come from moving each atom by ±0.02 Å, in r²SCAN in a supercell of 224 atoms. HSE06's and PBEsol's are those, plus the method's own difference from r²SCAN in 63 atoms. Each supercell has one k-point, away from Γ, and a cutoff of 420 eV. The dipoles' long-range part has VASP's Born charges in PBEsol, and the electronic permittivity in r²SCAN from our DFT code. It's multiplied by 1.07 in HSE06 and 0.89 in PBEsol, as fitted to their distant force constants.", "Its third- and fourth-order constants were fitted to the forces in small, randomly shaken supercells, in r²SCAN and in PBEsol. HSE06 has no fit of its own. It takes r²SCAN's, with the third order multiplied by 0.97, the ratio of the two methods' cubic forces in one shaken supercell.", "The conductivity is the lattice's alone, with three-phonon, four-phonon and natural isotope scattering, and is a mean over directions unless one is named. Relaxation times were summed over a mesh of 4,761 wavevectors, except in the three lowest branches, which our own script summed over 6,000 distinct ones that crowd towards Γ. There the three- and four-phonon rates are interpolated, with the three-phonon ones near Γ calculated on meshes two and four times as fine. For longer waves than were calculated, both are taken to fall as the square of the frequency. What the full solution of the Boltzmann equation adds to the relaxation times' result was taken from a mesh of 729 wavevectors, and the tunnelling between branches was added."], "known_error": "This method missed our pass mark against measurements at 300 K. For 11 impurities that give few free carriers, r²SCAN's added thermal resistivity is typically off by a factor of 1.6, either way, where the mark was 1.5. The worst three are off by 2.5 to 3, and the conductivity itself typically by 22%. Of 21 pairs of their samples that differ clearly, 15 are in the right order. A twelfth impurity gave no result. No oxide is in that check. The change in the force constants is cut off beyond the nearest atoms, in every method alike. Against r²SCAN's own forces for a frozen sound wave, on ten dopants, that put the bonds' part of the scattering off by about 10% in the middle of the acoustic band, and by a typical factor of 1.5 (2.7 at worst) at the lowest frequencies tested, either way. Against published calculations of 12 defects, r²SCAN's added resistivity is within 40% for nine. For three shallow dopants it's about two to four times smaller than theirs, which we haven't explained."}, "results": {"r²SCAN": {"mean_conductivity_at_300_K_W_per_m_K": {"pure": 24.6, "1e17 per cm³": 24.6, "1e18 per cm³": 24.4, "1e19 per cm³": 22.5, "1e20 per cm³": 16.4, "1e21 per cm³": 8.52}, "defects_per_cm3_that_lower_it_by": {"a tenth": 1.2e+19, "half": 3.1e+20}, "with_1e20_defects_per_cm3": {"fall_at_300_K_percent": 33, "added_thermal_resistivity_at_300_K_m_K_per_kW": 20, "conductivity_at_300_K_with_part_of_the_scattering_W_per_m_K": {"the change of mass alone": 21.0, "the change of the bonds alone": 19.0}, "other_conductivities_W_per_m_K": {"across c, at 300 K": {"pure": 27.8, "with_defects": 17.8}, "along c, at 300 K": {"pure": 18.2, "with_defects": 13.7}, "at 200 K": {"pure": 43.5, "with_defects": 25.0}, "at 400 K": {"pure": 17.2, "with_defects": 12.5}, "at 600 K": {"pure": 10.6, "with_defects": 8.4}, "with boundaries that limit free paths to 20 nm, at 300 K": {"pure": 5.76, "with_defects": 4.6}, "with boundaries that limit free paths to 100 nm, at 300 K": {"pure": 10.4, "with_defects": 7.02}, "with boundaries that limit free paths to 1000 nm, at 300 K": {"pure": 17.0, "with_defects": 10.3}}, "below_which_half_of_the_heat_is_carried_by_relaxation_times_at_300_K": {"frequency_THz": {"pure": 1.7}, "free_path_nm": {"pure": 180}}, "mean_scattering_rates_of_phonons_at_300_K_per_ns": {"0.5 THz": {"by_the_defects": 0.094, "by_their_mass_alone": 0.02, "by_their_bonds_alone": 0.067, "in_the_pure_crystal": 1.8}, "1 THz": {"by_the_defects": 2.6, "by_their_mass_alone": 0.36, "by_their_bonds_alone": 1.3, "in_the_pure_crystal": 8.0}, "1.5 THz": {"by_the_defects": 78, "by_their_mass_alone": 2.6, "by_their_bonds_alone": 13, "in_the_pure_crystal": 21}, "2 THz": {"by_the_defects": 100, "by_their_mass_alone": 9.2, "by_their_bonds_alone": 86, "in_the_pure_crystal": 37}, "3 THz": {"by_the_defects": 57, "by_their_mass_alone": 19, "by_their_bonds_alone": 49, "in_the_pure_crystal": 130}, "4 THz": {"by_the_defects": 72, "by_their_mass_alone": 43, "by_their_bonds_alone": 46, "in_the_pure_crystal": 170}}}, "lowest_resonance": {"frequency_THz": 1.7}, "the_guest's_neighbours": [{"to": "2 O", "distance_Å": 2.02, "stretching_constant_eV_per_Å2": 12.2}, {"to": "2 O", "distance_Å": 2.04, "stretching_constant_eV_per_Å2": 9.6}, {"to": "1 O", "distance_Å": 2.18, "stretching_constant_eV_per_Å2": 5.7}], "Ga's_neighbours_in_the_pure_crystal": [{"to": "3 O", "distance_Å": 1.92, "stretching_constant_eV_per_Å2": 7.7}, {"to": "1 O", "distance_Å": 1.95, "stretching_constant_eV_per_Å2": 5.6}, {"to": "1 O", "distance_Å": 1.97, "stretching_constant_eV_per_Å2": 5.3}], "principal_stiffnesses_against_moving_that_atom_alone_eV_per_Å2": {"Pt": [13.6, 25.3, 33.7], "Ga in the pure crystal": [17.6, 20.7, 20.7]}}, "HSE06": {"mean_conductivity_at_300_K_W_per_m_K": {"pure": 25.5, "1e17 per cm³": 25.5, "1e18 per cm³": 25.3, "1e19 per cm³": 23.6, "1e20 per cm³": 17.9, "1e21 per cm³": 9.8}, "defects_per_cm3_that_lower_it_by": {"a tenth": 1.5e+19, "half": 4.2e+20}, "with_1e20_defects_per_cm3": {"fall_at_300_K_percent": 30, "added_thermal_resistivity_at_300_K_m_K_per_kW": 17, "conductivity_at_300_K_with_part_of_the_scattering_W_per_m_K": {"the change of mass alone": 21.6, "the change of the bonds alone": 21.0}, "other_conductivities_W_per_m_K": {"across c, at 300 K": {"pure": 28.7, "with_defects": 19.3}, "along c, at 300 K": {"pure": 19.1, "with_defects": 15.1}, "at 200 K": {"pure": 44.8, "with_defects": 27.5}, "at 400 K": {"pure": 17.8, "with_defects": 13.4}, "at 600 K": {"pure": 11.0, "with_defects": 8.98}, "with boundaries that limit free paths to 20 nm, at 300 K": {"pure": 5.88, "with_defects": 4.74}, "with boundaries that limit free paths to 100 nm, at 300 K": {"pure": 10.7, "with_defects": 7.37}, "with boundaries that limit free paths to 1000 nm, at 300 K": {"pure": 17.4, "with_defects": 11.1}}, "below_which_half_of_the_heat_is_carried_by_relaxation_times_at_300_K": {"frequency_THz": {"pure": 1.7}, "free_path_nm": {"pure": 180}}, "mean_scattering_rates_of_phonons_at_300_K_per_ns": {"0.5 THz": {"by_the_defects": 0.058, "by_their_mass_alone": 0.019, "by_their_bonds_alone": 0.036, "in_the_pure_crystal": 1.7}, "1 THz": {"by_the_defects": 1.3, "by_their_mass_alone": 0.34, "by_their_bonds_alone": 0.61, "in_the_pure_crystal": 8.2}, "1.5 THz": {"by_the_defects": 16, "by_their_mass_alone": 2.4, "by_their_bonds_alone": 4.0, "in_the_pure_crystal": 20}, "2 THz": {"by_the_defects": 130, "by_their_mass_alone": 8.5, "by_their_bonds_alone": 24, "in_the_pure_crystal": 35}, "3 THz": {"by_the_defects": 56, "by_their_mass_alone": 17, "by_their_bonds_alone": 47, "in_the_pure_crystal": 120}, "4 THz": {"by_the_defects": 72, "by_their_mass_alone": 45, "by_their_bonds_alone": 39, "in_the_pure_crystal": 170}}}, "lowest_resonance": {"frequency_THz": 2.0}, "the_guest's_neighbours": [{"to": "2 O", "distance_Å": 2.01, "stretching_constant_eV_per_Å2": 13.0}, {"to": "2 O", "distance_Å": 2.03, "stretching_constant_eV_per_Å2": 9.6}, {"to": "1 O", "distance_Å": 2.15, "stretching_constant_eV_per_Å2": 6.2}], "Ga's_neighbours_in_the_pure_crystal": [{"to": "3 O", "distance_Å": 1.91, "stretching_constant_eV_per_Å2": 7.0}, {"to": "2 O", "distance_Å": 1.96, "stretching_constant_eV_per_Å2": 4.8}], "principal_stiffnesses_against_moving_that_atom_alone_eV_per_Å2": {"Pt": [14.4, 26.7, 36.1], "Ga in the pure crystal": [17.0, 20.2, 20.2]}}, "PBEsol": {"mean_conductivity_at_300_K_W_per_m_K": {"pure": 23.3, "1e17 per cm³": 23.3, "1e18 per cm³": 23.0, "1e19 per cm³": 21.3, "1e20 per cm³": 15.3, "1e21 per cm³": 7.87}, "defects_per_cm3_that_lower_it_by": {"a tenth": 1.2e+19, "half": 2.9e+20}, "with_1e20_defects_per_cm3": {"fall_at_300_K_percent": 34, "added_thermal_resistivity_at_300_K_m_K_per_kW": 22, "conductivity_at_300_K_with_part_of_the_scattering_W_per_m_K": {"the change of mass alone": 20.0, "the change of the bonds alone": 17.6}, "other_conductivities_W_per_m_K": {"across c, at 300 K": {"pure": 26.2, "with_defects": 16.6}, "along c, at 300 K": {"pure": 17.5, "with_defects": 12.9}, "at 200 K": {"pure": 41.0, "with_defects": 23.2}, "at 400 K": {"pure": 16.3, "with_defects": 11.6}, "at 600 K": {"pure": 10.2, "with_defects": 7.99}, "with boundaries that limit free paths to 20 nm, at 300 K": {"pure": 5.48, "with_defects": 4.36}, "with boundaries that limit free paths to 100 nm, at 300 K": {"pure": 9.81, "with_defects": 6.59}, "with boundaries that limit free paths to 1000 nm, at 300 K": {"pure": 16.0, "with_defects": 9.62}}, "below_which_half_of_the_heat_is_carried_by_relaxation_times_at_300_K": {"frequency_THz": {"pure": 1.6}, "free_path_nm": {"pure": 190}}, "mean_scattering_rates_of_phonons_at_300_K_per_ns": {"0.5 THz": {"by_the_defects": 0.13, "by_their_mass_alone": 0.022, "by_their_bonds_alone": 0.095, "in_the_pure_crystal": 1.9}, "1 THz": {"by_the_defects": 3.8, "by_their_mass_alone": 0.4, "by_their_bonds_alone": 2.0, "in_the_pure_crystal": 8.4}, "1.5 THz": {"by_the_defects": 110, "by_their_mass_alone": 2.8, "by_their_bonds_alone": 21, "in_the_pure_crystal": 22}, "2 THz": {"by_the_defects": 100, "by_their_mass_alone": 11, "by_their_bonds_alone": 93, "in_the_pure_crystal": 40}, "3 THz": {"by_the_defects": 62, "by_their_mass_alone": 29, "by_their_bonds_alone": 53, "in_the_pure_crystal": 120}, "4 THz": {"by_the_defects": 63, "by_their_mass_alone": 36, "by_their_bonds_alone": 47, "in_the_pure_crystal": 190}}}, "lowest_resonance": {"frequency_THz": 1.6}, "the_guest's_neighbours": [{"to": "1 O", "distance_Å": 2.0, "stretching_constant_eV_per_Å2": 12.7}, {"to": "1 O", "distance_Å": 2.01, "stretching_constant_eV_per_Å2": 9.7}, {"to": "1 O", "distance_Å": 2.02, "stretching_constant_eV_per_Å2": 12.1}, {"to": "1 O", "distance_Å": 2.03, "stretching_constant_eV_per_Å2": 10.2}, {"to": "1 O", "distance_Å": 2.16, "stretching_constant_eV_per_Å2": 5.6}], "Ga's_neighbours_in_the_pure_crystal": [{"to": "3 O", "distance_Å": 1.91, "stretching_constant_eV_per_Å2": 6.9}, {"to": "1 O", "distance_Å": 1.96, "stretching_constant_eV_per_Å2": 5.1}, {"to": "1 O", "distance_Å": 1.97, "stretching_constant_eV_per_Å2": 4.8}], "principal_stiffnesses_against_moving_that_atom_alone_eV_per_Å2": {"Pt": [13.1, 25.6, 33.6], "Ga in the pure crystal": [16.3, 19.0, 19.0]}}}, "agreement": "At 300 K, 1e20 of these defects per cm³ lower the mean conductivity by 33% in r²SCAN, 30% in HSE06 and 34% in PBEsol. So the methods roughly agree on the added resistivity, whose largest value is 1.33 times the smallest. Beside that of the Ga that it replaces, the guest's mean stiffness is 23% higher in r²SCAN, 35% higher in HSE06 and 33% higher in PBEsol. In r²SCAN and PBEsol the change of the bonds alone scatters more than that of mass; in HSE06 the changes of mass and of the bonds scatter about equally. The lowest resonance is at 1.7 THz in r²SCAN, 2.0 THz in HSE06 and 1.6 THz in PBEsol.", "structure": {"host": {"cell_in_Å": {"r²SCAN": {"a": 3.317, "c": 25.809}, "HSE06": {"a": 3.313, "c": 25.837}, "PBEsol": {"a": 3.317, "c": 25.791}}, "sites_in_r²SCAN": [["Zn", "3a", 0.0, 0.0, -0.0004], ["In", "3a", 0.0, 0.0, 0.2153], ["Ga", "3a", 0.0, 0.0, 0.4313], ["O", "3a", 0.0, 0.0, 0.0973], ["O", "3a", 0.0, 0.0, 0.3548], ["O", "3a", 0.0, 0.0, 0.507], ["O", "3a", 0.0, 0.0, 0.9232]], "starting_structure": "a calculated one from the Materials Project"}, "the_guest's_place_in_r²SCAN_as_fractions_of_the_cell": [0.043, 0.956, 0.431], "nearby_atoms_in_r²SCAN_in_Å_from_the_guest_with_x_along_a_and_y_in_the_plane_of_a_and_b": [["Pt", 0.0, 0.0, 0.0], ["O", -0.12, 0.07, 2.01], ["O", -0.1, 0.06, -2.02], ["O", -0.33, -2.01, -0.03], ["O", 1.58, 1.29, -0.03], ["O", -1.89, 1.09, -0.06], ["Ga", 1.44, -2.78, 0.02], ["Ga", 3.12, 0.15, 0.02], ["Zn", -0.25, -1.89, -2.52], ["Zn", 1.51, 1.16, -2.52], ["Zn", -1.83, 1.06, -2.47], ["Ga", 1.46, 3.13, 0.01], ["Ga", -1.98, -2.83, 0.01], ["Ga", -1.85, 2.99, 0.0], ["Ga", -3.51, 0.11, 0.0]]}, "notes": {"on all the methods": ["These values are for this defect alone, spread at random, with no clusters or precipitates. The higher concentrations may be far more than the crystal can dissolve.", "Scattering by the defect's spin, or by its hopping between equivalent distortions, is left out.", "In r²SCAN the defect has less symmetry in the small supercell than in the large one. So where HSE06 and PBEsol split neighbours or stiffnesses that are alike in r²SCAN, that's probably their small supercell's doing.", "Spin–orbit coupling is left out.", "In r²SCAN, the added resistivity at 1e20 per cm³ changes by 0.13% without the finest mesh of wavevectors, by relaxation times, and by 3.2% if the second neighbours' own force constants come from the strain alone.", "The real material's atoms are disordered, which scatters phonons strongly. This ordered model conducts much better, so a defect lowers its conductivity by a larger share.", "The pure crystal's own force constants and scattering rates were calculated once beforehand, in 1,491 core-hours, which the runs below leave out."]}, "run_times": ["r²SCAN relaxation in VASP, 2 runs (63 atoms): 836 to 1,705 s each on 16 vCPUs (AMD EPYC).", "r²SCAN force constants in VASP, 8 runs (63 atoms): 1,284 to 2,688 s each on 16 vCPUs (AMD EPYC, Intel Xeon).", "the change in the force constants, and the supercell's stability, 4 runs: 1 to 2 s each on 4 vCPUs (AMD EPYC).", "r²SCAN relaxation in VASP, 2 runs (175 atoms): 3,119 to 4,323 s each on 32 vCPUs (AMD EPYC).", "r²SCAN force constants in VASP, 5 runs (175 atoms): 4,917 to 7,331 s each on 32 vCPUs (AMD EPYC, Intel Xeon).", "the T-matrix, and the Boltzmann equation in phono3py, 3 runs: 187 to 294 s each on 16 vCPUs (AMD EPYC).", "the scattering's phase shifts, for any resonances, 3 runs: 58 to 88 s each on 16 vCPUs (AMD EPYC, Intel Xeon).", "HSE06 relaxation in VASP (63 atoms): 1,626 s on 32 vCPUs (Intel Xeon).", "HSE06 single point, with the orbitals' phases, in VASP (63 atoms): 552 s on 32 vCPUs (Intel Xeon).", "HSE06 force constants in VASP, 6 runs (63 atoms): 1,657 to 3,843 s each on 32 vCPUs (AMD EPYC, Intel Xeon).", "PBEsol relaxation in VASP (63 atoms): 371 s on 16 vCPUs (AMD EPYC).", "PBEsol force constants in VASP (63 atoms): 3,776 s on 16 vCPUs (AMD EPYC)."]}